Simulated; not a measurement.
{"formula": "CrBe2", "space_group": "P6_3/mmc", "property": "phonon spectrum", "method": {"name": "harmonic phonons by finite displacements in r²SCAN", "program": "The DFT code for the forces and phonopy 4.13 for the interpolation, with our own scripts for the force constants and sums", "known_error": "In our tests of r²SCAN on magnetic insulators, mostly with a U, the highest optical frequency at Γ, without any longitudinal shift, was typically 1% from the measured one and at worst 35% (17 crystals), and the entropy, which lacks the spins' part, up to 22% too low (4)."}, "notes": ["The force constants are from frozen waves at 4 distinct wavevectors, on a superlattice that is at least 8 Å across.", "The LO–TO splitting is from Born charges and ε∞ found by perturbation theory with PBEsol+U, on the crystal as relaxed in PBEsol+U, with a U of 2.8 eV on Cr, so the longitudinal modes and the highest frequency are less sure than the rest.", "On a superlattice under 10 Å across the displacements may be off by 5% or more, since it has few of the long waves on which they rest.", "The sums over the modes are given whether or not the crystal survives to each temperature, and leave out anharmonicity, thermal expansion and the spins' part.", "An instability between the calculated wavevectors could be missed, as could a weak one to a uniform strain.", "The Debye temperature is that of a Debye spectrum with the same mean frequency, and can lie far from the usual one, which rests on the sound waves.", "The dispersion's lines are in the reciprocal axes of the conventional cell, and run from Γ up to the wave that doubles the primitive cell. A point with * is interpolated, which is least sure for the lowest branches, and can make a real mode imaginary. At ζ = 0 the longitudinal modes have their shift for that direction. On a superlattice under 10 Å across, a low mode with * can be off by half or more, as one was in our test of HfVGe.", "The remaining notes are on the crystal's structure and ground state.", "A real form can lie above another if it is made at high pressure or temperature. DFT can also misrank two forms, as r²SCAN puts rutile above anatase, and hcp Co above bcc.", "r²SCAN puts the magnetic metals Cr, Fe and Co too low in energy beside many of their compounds, so one that has been made can seem unstable, most of all where that element is among its competing phases.", "In an intermetallic compound, boride, carbide or silicide of a transition metal, the gap in r²SCAN can be too wide as well as too narrow.", "r²SCAN can choose the wrong magnetic order, or give one to a crystal that really has none."], "caution": "The crystal's structure or ground state is in some doubt; see the notes after the results.", "structure": {"cell": {"a": 4.307, "c": 7.08}, "sites": [["Cr", "4f", "1/3", "2/3", 0.0646], ["Be", "2a", 0, 0, 0], ["Be", "6h", 0.8318, 0.6636, 0.25]], "relaxed_in": "r²SCAN", "starting_structure": "a calculated one from the Materials Project"}, "values": {"has_imaginary_modes": false, "highest_frequency_cm-1": 797, "optical_frequencies_at_gamma_cm-1": [215, 215, 240, 240, 249, 249, 253, 265, 289, 389, 411, 411, 416, 416, 445, 445, 464, 471, 505, 520, 520, 541, 541, 603, 603, 608, 661, 661, 664, 664, 696, 774, 797], "frequencies_at_zone_boundary_cm-1": {"A": [142, 142, 142, 142, 186, 186, 249, 249, 249, 249, 278, 278, 408, 408, 408, 408, 446, 446, 468, 468, 480, 480, 480, 480, 579, 579, 579, 579, 660, 660, 663, 663, 663, 663, 788, 788], "M": [211, 212, 223, 227, 235, 238, 245, 246, 248, 251, 262, 278, 366, 410, 428, 435, 447, 489, 506, 514, 515, 516, 527, 528, 534, 537, 573, 595, 600, 610, 613, 617, 673, 695, 724, 758], "L": [221, 221, 225, 225, 232, 232, 237, 237, 252, 252, 271, 271, 415, 415, 435, 435, 451, 451, 483, 483, 517, 517, 531, 531, 563, 563, 567, 567, 608, 608, 619, 619, 678, 678, 745, 745]}, "dispersion_cm-1": {"(ζ, 0, 0)": {"ζ = 0": [0, 0, 0, 215, 215, 240, 240, 249, 249, 253, 265, 289, 389, 411, 416, 416, 420, 445, 445, 464, 471, 505, 520, 520, 541, 541, 603, 603, 608, 661, 662, 664, 664, 696, 774, 797], "ζ = 1/4*": [130, 132, 175, 221, 228, 237, 242, 251, 258, 264, 264, 269, 379, 410, 431, 437, 438, 446, 457, 475, 481, 516, 518, 524, 543, 544, 600, 607, 610, 631, 633, 652, 667, 696, 751, 777], "ζ = 1/2": [211, 212, 223, 227, 235, 238, 245, 246, 248, 251, 262, 278, 366, 410, 428, 435, 447, 489, 506, 514, 515, 516, 527, 528, 534, 537, 573, 595, 600, 610, 613, 617, 673, 695, 724, 758]}, "(ζ, ζ, 0)": {"ζ = 0": [0, 0, 0, 215, 215, 240, 240, 249, 249, 253, 265, 289, 389, 411, 416, 416, 420, 445, 445, 464, 471, 505, 520, 520, 541, 541, 603, 603, 608, 661, 662, 664, 664, 696, 774, 797], "ζ = 1/3*": [223, 223, 226, 231, 231, 243, 246, 256, 256, 257, 257, 261, 362, 435, 435, 461, 461, 474, 484, 484, 497, 523, 523, 531, 546, 546, 580, 583, 583, 615, 615, 665, 692, 692, 695, 732], "ζ = 1/2": [211, 212, 223, 227, 235, 238, 245, 246, 248, 251, 262, 278, 366, 410, 428, 435, 447, 489, 506, 514, 515, 516, 527, 528, 534, 537, 573, 595, 600, 610, 613, 617, 673, 695, 724, 758]}, "(0, 0, ζ)": {"ζ = 0": [0, 0, 0, 215, 215, 240, 240, 249, 249, 253, 265, 289, 406, 411, 411, 416, 416, 445, 445, 464, 471, 505, 520, 520, 541, 541, 603, 603, 608, 661, 661, 664, 664, 696, 774, 797], "ζ = 1/4*": [75, 75, 103, 192, 192, 237, 245, 245, 249, 249, 269, 286, 410, 410, 411, 411, 417, 458, 458, 465, 470, 484, 504, 504, 557, 557, 597, 597, 628, 662, 662, 664, 664, 686, 779, 795], "ζ = 1/2": [142, 142, 142, 142, 186, 186, 249, 249, 249, 249, 278, 278, 408, 408, 408, 408, 446, 446, 468, 468, 480, 480, 480, 480, 579, 579, 579, 579, 660, 660, 663, 663, 663, 663, 788, 788]}}, "density_of_states": {"bin_width_cm-1": 40, "percent_of_modes": [0, 0, 1, 1, 3, 10, 18, 0, 0, 2, 10, 9, 10, 7, 6, 9, 5, 3, 3, 2]}, "mean_frequency_cm-1": 444, "mean_frequency_by_element_cm-1": {"Cr": 242, "Be": 546}, "debye_temperature_of_the_mean_frequency_K": 852, "widest_gap_cm-1": 73, "branch_groups": [{"branches": 12, "range_cm-1": [0, 289], "kinetic_energy_percent": {"Cr": 96}}, {"branches": 24, "range_cm-1": [362, 797], "kinetic_energy_percent": {"Be": 98}}], "zero_point_energy_meV_per_atom": 82.6, "vibrational_free_energy_meV_per_atom": {"50 K": 83, "100 K": 82, "200 K": 78, "298 K": 68, "600 K": 4, "1000 K": -134}, "vibrational_entropy_J_per_K_mol_atoms": {"50 K": 0.2, "100 K": 1.6, "200 K": 7.0, "298 K": 12.8, "600 K": 26.9, "1000 K": 38.9}, "isochoric_heat_capacity_J_per_K_mol_atoms": {"50 K": 0.6, "100 K": 4.2, "200 K": 12.0, "298 K": 17.1, "600 K": 22.5, "1000 K": 24.0}, "isochoric_specific_heat_at_298_K_J_per_g_K": 0.731, "mean_on_site_force_constant_N_per_m": {"Cr": 189, "Be": 165}, "rms_displacement_along_one_axis_at_298_K_Å": {"Cr": 0.056, "Be": 0.07}, "rms_displacement_along_one_axis_at_0_K_Å": {"Cr": 0.038, "Be": 0.06}, "rms_displacement_by_axis_at_298_K_Å": {"Cr": {"c": 0.055, "perpendicular to c": 0.056}, "Be": {"c": 0.07, "perpendicular to c": 0.069}}}, "ground_state": {"method": "r²SCAN", "program": "dft", "energy_above_hull_meV_per_atom": 12, "magnetic_order": "antiferromagnetic"}, "notes_on_the_results": {"notes": ["The optical frequencies at Γ are without the shift of the longitudinal modes, which takes none above the highest.", "The zone's boundary is listed only where a wave doubles the cell. The softest mode there has 82% of its kinetic energy on Cr and 18% on Be, and moves the atoms mostly perpendicular to c. Cr moves furthest.", "The forces are those of its calculated antiferromagnetic order at 0 K.", "The remaining notes are on the crystal's structure and ground state.", "The crystal lies 12 meV per atom above another structure of this formula, one from our own calculations in space group Fd-3m."]}, "run_times": {"this_property": ["r²SCAN single point (12 atoms, 600 k-points, spin-polarised): 34 s on 4 vCPUs (AMD EPYC).", "r²SCAN single point, 22 runs (spin-polarised): from 31 s (12 atoms, 600 k-points) to 81 s (24 atoms, 300 k-points) on 16 vCPUs (AMD EPYC), summing to 21 min.", "PBEsol+U single point, 3 runs (12 atoms, spin-polarised): from 8 s (108 k-points) to 18 s (600 k-points) on 4 vCPUs (AMD EPYC), summing to 39 s.", "PBEsol+U relaxation (12 atoms, 196 k-points, spin-polarised, 7 steps): 21 s on 4 vCPUs (AMD EPYC).", "PBEsol+U single point with band energies, 3 runs (12 atoms, 405 k-points, spin-polarised): from 15 s (bands at 21 k-points) to 28 s (bands at 97 k-points) on 4 vCPUs (AMD EPYC), summing to 59 s.", "PBEsol+U DFPT permittivity and Born charges with their ground state (12 atoms, 245 k-points, further k-points of its own for the field's response, spin-polarised): 39 s on 16 vCPUs (AMD EPYC).", "phonopy, phonon spectrum and thermal properties from given force constants (12 atoms): 8 s on 4 vCPUs (Intel Xeon).", "phonopy, phonon density of states from given force constants (12 atoms): 4 s on 4 vCPUs (Intel Xeon).", "phonopy, phonon dispersion from given force constants (12 atoms): 2 s on 4 vCPUs (Intel Xeon).", "Together these used 6.0 vCPU-hours."]}}